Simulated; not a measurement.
{"formula": "VCo2Pt3", "space_group": "Cmmm", "property": "plasma frequency and Fermi velocity", "method": {"name": "r²SCAN", "program": "The DFT code and BoltzTraP2 26.3.1", "known_error": "In our tests on 28 metals, its plasma frequencies missed the measured ones by 13% in the median and were mostly too high, most of all in the magnets Fe and FeSn, at 1.7 and 2.6 times the measured."}, "notes": ["BoltzTraP2 interpolated the bands from 1367 irreducible k-points. The sums over the Fermi surface are at 300 K, without spin–orbit coupling. The plasma frequency is Drude's, unscreened. All electrons are taken to have one mean free path λ, which isn't calculated. Correlations that make electrons heavier are left out.", "These are the figures of the magnetic order that is given, and can change much with that order.", "The remaining notes are on the crystal's structure and ground state.", "r²SCAN puts the magnetic metals Cr, Fe and Co too low in energy beside many of their compounds, so one that has been made can seem unstable, most of all where that element is among its competing phases.", "r²SCAN can give a metal moments that are too large, or that the real one lacks, and can choose the wrong order."], "values": {"plasma_frequency_eV": 4.16, "rms_fermi_velocity_1e5_m_per_s": 3.62, "resistivity_times_mean_free_path_1e-16_ohm_m2": 12.2, "lowest_plasma_frequency_eV": 3.97, "highest_plasma_frequency_eV": 4.31, "resistivity_times_mean_free_path_along_best_axis_1e-16_ohm_m2": 11.7, "resistivity_times_mean_free_path_along_worst_axis_1e-16_ohm_m2": 12.5, "spin_polarisation_of_current_percent": 23}, "structure": {"cell": {"a": 3.818, "b": 11.445, "c": 7.523}, "sites": [["V", "4i", 0, 0.3404, 0], ["Co", "2a", 0, 0, 0], ["Co", "2d", 0, 0, 0.5], ["Co", "4j", 0, 0.328, 0.5], ["Pt", "4l", 0, 0.5, 0.2559], ["Pt", "8n", 0, 0.1664, 0.2454]], "relaxed_in": "r²SCAN", "starting_structure": "a calculated one from the Alexandria database"}, "ground_state": {"method": "r²SCAN", "program": "dft", "energy_above_hull_meV_per_atom": 50, "magnetic_order": "ferrimagnetic"}, "notes_on_the_results": {"notes": ["The plasma frequency is 4.31 eV along a, 4.17 along b and 3.97 along c, with a root mean square of 4.16.", "The resistivity times λ is 11.7 × 10⁻¹⁶ Ω m² along a, 12.4 along c and 12.5 along b, with a harmonic mean of 12.2.", "The mean plasma frequency is 3.26 eV for the majority spin and 2.57 eV for the minority spin, which add in squares. In these sums the two spins have 0.21 and 0.48 states per eV and atom, with root-mean-square velocities of 5.14 and 2.68 × 10⁵ m/s. With one relaxation time, the current's spin polarisation is 23%, in favour of the majority spin."]}, "run_times": {"this_property": ["r²SCAN single point with band energies, 11 runs (12 atoms, 540 k-points, spin-polarised): from 28 s (bands at 342 k-points) to 84 s (bands at 275 k-points) on 16 vCPUs, summing to 11 min.", "BoltzTraP2, band interpolation and Boltzmann transport, 4 runs (12 atoms, 21 bands): from 10 s (88 irreducible k-points) to 21 s (1,367 irreducible k-points) on 4 vCPUs (AMD EPYC), summing to 56 s.", "Together these used 3.0 vCPU-hours."]}}